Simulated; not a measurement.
{"formula": "Rb6I5", "space_group": "C2/m", "property": "orbital make-up of the electronic states", "method": {"name": "r²SCAN+rVV10, with Löwdin's projections of the states", "program": "our DFT code", "known_error": "In our tests on 61 crystals, our DFT code and VASP agreed within 0.05 eV on a centre and 1 point on a share nine times in ten, but another choice of orbitals often changes a share by 10 to 60% of itself, and typically moves a centre by 0.1 eV, or by 0.3 for an early metal's d and 0.7 for a metal's p."}, "notes": ["Our DFT code projects the states on free atoms' orbitals, made orthogonal by Löwdin's method, and our own script averages over energy, so counts and shares are approximate.", "A shell's centre is the mean energy of the middle 80% of its filled states, over all its element's atoms, and its marks are the means around their 10% and 90% points. Its count includes its share of the bonds, so a formally empty shell has one too.", "Energies are from the valence-band top, and states are counted down to −17 eV. A shell may have gaps between its marks, so its centre is a mean and needn't be a level. Weight in a distant band can pull a mark far out, and the centre too.", "The shares of the highest filled and the lowest empty state are means over any states that are degenerate with them. Those within 0.3 eV can differ, since a flatter band nearby can outweigh that state.", "These states are calculated without spin–orbit coupling, which would split I 5p and Rb 4p.", "The remaining notes are on the crystal's structure and ground state.", "r²SCAN+rVV10 can choose the wrong magnetic order, or give one to a crystal that really has none."], "caution": "Some of these results are doubtful; see the notes after them.", "values": {"filled_shells": {"Rb 4p": {"electrons_per_atom": 6.0, "centre_eV": -13.13, "lower_mark_eV": -13.2, "upper_mark_eV": -13.0}, "I 5p": {"electrons_per_atom": 5.8, "centre_eV": -4.15, "lower_mark_eV": -4.5, "upper_mark_eV": -3.9}}, "shares_within_0.3_eV_of_the_valence_band_top_percent": {"I 5p": 7, "the rest": 93}, "shares_within_0.3_eV_of_the_conduction_band_bottom_percent": {"I 5p": 7, "the rest": 93}, "shares_of_the_highest_filled_state_percent": {"I 5p": 9, "the rest": 91}, "shares_of_the_lowest_empty_state_percent": {"I 5p": 6, "the rest": 94}}, "structure": {"cell": {"a": 8.93, "b": 15.453, "c": 8.928, "beta": 109.55}, "sites": [["Rb", "4i", 0.2552, 0, 0.7495], ["Rb", "8j", 0.2452, 0.3364, 0.7457], ["I", "2a", 0, 0, 0], ["I", "4g", 0, 0.33, 0], ["I", "4h", 0, 0.1659, 0.5]], "relaxed_in": "r²SCAN+rVV10", "starting_structure": "a calculated one from the Alexandria database"}, "ground_state": {"method": "r²SCAN+rVV10", "program": "our DFT code", "energy_above_hull_meV_per_atom": 30, "magnetic_order": "antiferromagnetic"}, "notes_on_the_results": {"notes": ["The highest energy at which Rb 4p holds most of the states is −12.89 eV, and the next band begins 8.15 eV above that.", "The rest of the states lies in shells that aren't named, such as most elements' outer s, or in no orbital, as between the atoms. At the valence-band top and conduction-band bottom it is so large that the named shells are a poor description. Most metals' empty p shells aren't projected on, so their neighbours' counts and shares take in part of that weight.", "The remaining notes are on the crystal's structure and ground state.", "Each spin is spread over several atoms or lies between them. The spin density's absolute value adds up to 0.93 μB per formula unit, and the moments within atomic spheres, without their signs, to 0.11. The state that counts as parallel spins has a net moment of 1.00 μB per formula unit."]}, "run_times": {"this_property": ["Our DFT code, r²SCAN+rVV10 single point with density of states (22 atoms, 36 k-points, 175-point k-mesh for the density of states, spin-polarised): 5.7 min on 16 vCPUs (Intel Xeon)."]}}